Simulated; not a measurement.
{"series": "SiI*, on the clean faces of conductors", "what_changes": "the face", "about": "These values are gathered from the members' own records, and the series may have further members that aren't given here. A pair of members is compared in the methods that have both. The methods disagree on it if two put it in opposite orders, each by more than any stated margin, and it's otherwise too close to tell if one is within that margin. Signs are counted likewise. A percentage is null where the mean size is within the margin. Agreement between methods doesn't show that they're right.", "quantities": [{"quantity": "the energy of SiH4(g) + HI(g) → SiI* + 2.5 H2(g), in eV", "methods_and_checks": ["Plane-wave PAW DFT. rev-vdW-DF2 made the structures and vibrations, from starts that learned potentials proposed, and r²SCAN+rVV10, optB88-vdW and RPBE are single points on those structures. optB88-vdW is close kin to rev-vdW-DF2, so their agreement shows little, and RPBE has no dispersion, so it binds large fragments too weakly. A star marks what is adsorbed. Each fragment is alone in its cell on a clean face, where a film that grows is crowded and rough. Energies are electronic, with no zero-point energy unless they say so. Against 9 binding energies of H, O and small molecules on Ru, Rh and Ir, derived from measurements, the mean absolute error was 0.33 eV (29% of the mean size) in rev-vdW-DF2, 0.49 (43%) in r²SCAN+rVV10, 0.33 (29%) in optB88-vdW and 0.29 (25%) in RPBE. In rev-vdW-DF2, all of them were too strong. RPBE's error is mostly that of NH₃ and two alkanes, which it binds too weakly or not at all. In rev-vdW-DF2, 7 differences between them of over 0.2 eV (0.61 on average) were 25% off, and 100% had the right sign. So rev-vdW-DF2 missed our pass mark (0.2 eV and 25%, with differences under 50% off and 85% right in sign). Trends between faces are barely tested. No measured case had a halogen, a precursor or a large ligand, or was on Mo or a compound."], "members": [{"member": "C49-TiSi₂(021)", "rev-vdW-DF2": -1.62, "r²SCAN+rVV10": -1.65, "optB88-vdW": -1.49, "RPBE": -1.13}, {"member": "C54-TiSi₂(111)", "rev-vdW-DF2": -1.13, "r²SCAN+rVV10": -1.01, "optB88-vdW": -0.99, "RPBE": -0.52}, {"member": "C54-TiSi₂(131)", "note": "In DFT 2 of its 6 starts didn't stay whole, and the lowest of those became I* + Si*, so this minimum may be a high and short-lived one, whose energy is no guide to how strongly the face binds it.", "rev-vdW-DF2": -2.4, "r²SCAN+rVV10": -2.43, "optB88-vdW": -2.31, "RPBE": -1.73}, {"member": "CoSi(100)", "note": "In DFT 1 of its 3 starts didn't stay whole, and the lowest of those became I* + Si*, so this minimum may be a high and short-lived one, whose energy is no guide to how strongly the face binds it.", "rev-vdW-DF2": -2.04, "r²SCAN+rVV10": -2.08, "optB88-vdW": -1.92, "RPBE": -1.31}, {"member": "CoSi₂(110)", "rev-vdW-DF2": -1.8, "r²SCAN+rVV10": -2.03, "optB88-vdW": -1.63, "RPBE": -1.4}, {"member": "CoSi₂(111)", "rev-vdW-DF2": -1.53, "r²SCAN+rVV10": -1.84, "optB88-vdW": -1.34, "RPBE": -1.22}, {"member": "CsCl-type RuSi(110)", "rev-vdW-DF2": -1.61, "r²SCAN+rVV10": -1.63, "optB88-vdW": -1.5, "RPBE": -1.09}, {"member": "Cu(111)", "rev-vdW-DF2": -1.11, "r²SCAN+rVV10": -1.25, "optB88-vdW": -1.05, "RPBE": -0.61}, {"member": "HfSi(210)", "note": "In DFT 1 of its 5 starts didn't stay whole, and the lowest of those became I* + Si*, so this minimum may be a high and short-lived one, whose energy is no guide to how strongly the face binds it.", "rev-vdW-DF2": -1.56, "r²SCAN+rVV10": -1.43, "optB88-vdW": -1.52, "RPBE": -0.86}, {"member": "IrSi(011)", "note": "In DFT 1 of its 5 starts didn't stay whole, and the lowest of those became I* + Si*, so this minimum may be a high and short-lived one, whose energy is no guide to how strongly the face binds it.", "rev-vdW-DF2": -1.99, "r²SCAN+rVV10": -2.02, "optB88-vdW": -1.93, "RPBE": -1.29}, {"member": "MnP-type RhSi(011)", "note": "In DFT 1 of its 6 starts didn't stay whole, and the lowest of those became I* + Si*, so this minimum may be a high and short-lived one, whose energy is no guide to how strongly the face binds it.", "rev-vdW-DF2": -1.67, "r²SCAN+rVV10": -1.65, "optB88-vdW": -1.6, "RPBE": -1.23}, {"member": "Mo(110)", "rev-vdW-DF2": -2.52, "r²SCAN+rVV10": -2.68, "optB88-vdW": -2.45, "RPBE": -2.08}, {"member": "Mo(321)", "rev-vdW-DF2": -2.2, "r²SCAN+rVV10": -2.34, "optB88-vdW": -2.14, "RPBE": -1.78}, {"member": "Mo₃Si(110)", "rev-vdW-DF2": -1.6, "r²SCAN+rVV10": -1.62, "optB88-vdW": -1.51, "RPBE": -1.17}, {"member": "Mo₅Si₃(110)", "rev-vdW-DF2": -1.58, "r²SCAN+rVV10": -1.6, "optB88-vdW": -1.53, "RPBE": -1.02}, {"member": "NbSi₂(10-12)", "note": "It has a pose 0.26 eV lower in rev-vdW-DF2 that counts as broken, though its Si–I distance is only 3.29 Å, so its energy depends on where a bond is taken to end. In DFT 1 of its 3 starts didn't stay whole, and the lowest of those became I* + Si*, so this minimum may be a high and short-lived one, whose energy is no guide to how strongly the face binds it.", "rev-vdW-DF2": -1.77, "r²SCAN+rVV10": -1.77, "optB88-vdW": -1.65, "RPBE": -1.21}, {"member": "NiSi(010)", "rev-vdW-DF2": -1.9, "r²SCAN+rVV10": -1.97, "optB88-vdW": -1.83, "RPBE": -1.45}, {"member": "NiSi(111)", "rev-vdW-DF2": -2.0, "r²SCAN+rVV10": -2.19, "optB88-vdW": -1.89, "RPBE": -1.47}, {"member": "NiSi₂(111)", "rev-vdW-DF2": -1.11, "r²SCAN+rVV10": -1.04, "optB88-vdW": -1.08, "RPBE": -0.55}, {"member": "PtSi(011)", "note": "In DFT 2 of its 5 starts didn't stay whole, and the lowest of those became I* + Si*, so this minimum may be a high and short-lived one, whose energy is no guide to how strongly the face binds it.", "rev-vdW-DF2": -1.32, "r²SCAN+rVV10": -1.29, "optB88-vdW": -1.28, "RPBE": -0.72}, {"member": "ScSi(010)", "note": "In DFT 1 of its 3 starts didn't stay whole, and the lowest of those became I* + Si*, so this minimum may be a high and short-lived one, whose energy is no guide to how strongly the face binds it.", "rev-vdW-DF2": -2.35, "r²SCAN+rVV10": -2.35, "optB88-vdW": -2.36, "RPBE": -1.72}, {"member": "TaSi₂(10-12)", "rev-vdW-DF2": -1.69, "r²SCAN+rVV10": -1.7, "optB88-vdW": -1.56, "RPBE": -1.11}, {"member": "TiSi(210)", "rev-vdW-DF2": -1.38, "r²SCAN+rVV10": -1.2, "optB88-vdW": -1.29, "RPBE": -0.62}, {"member": "Ti₅Si₃(0001)", "note": "It has no spin in r²SCAN+rVV10, which would make the slab a stronger magnet. Its energy includes rev-vdW-DF2's change with spin less the clean slab's, of -0.01 eV. It had the program's warning on its electronic state: unconfirmed state.", "rev-vdW-DF2": -2.04, "r²SCAN+rVV10": -1.98, "optB88-vdW": -1.95, "RPBE": -1.27}, {"member": "ZrSi₂(021)", "note": "In DFT 1 of its 3 starts didn't stay whole, and the lowest of those became I* + Si*, so this minimum may be a high and short-lived one, whose energy is no guide to how strongly the face binds it.", "rev-vdW-DF2": -1.79, "r²SCAN+rVV10": -1.83, "optB88-vdW": -1.67, "RPBE": -1.35}, {"member": "hexagonal MoSi₂(10-11)", "rev-vdW-DF2": -1.83, "r²SCAN+rVV10": -1.86, "optB88-vdW": -1.7, "RPBE": -1.27}, {"member": "tetragonal MoSi₂(110)", "note": "In DFT 1 of its 4 starts didn't stay whole, and the lowest of those became I* + Si*, so this minimum may be a high and short-lived one, whose energy is no guide to how strongly the face binds it.", "rev-vdW-DF2": -1.94, "r²SCAN+rVV10": -1.88, "optB88-vdW": -1.86, "RPBE": -1.19}, {"member": "tetragonal MoSi₂(112)", "note": "It moves distant atoms of the slab by up to 0.43 Å, so its energy may include a change of the face itself. In DFT 1 of its 5 starts didn't stay whole, and the lowest of those became I* + Si*, so this minimum may be a high and short-lived one, whose energy is no guide to how strongly the face binds it.", "rev-vdW-DF2": -1.22, "r²SCAN+rVV10": -1.24, "optB88-vdW": -1.1, "RPBE": -0.7}, {"member": "tetragonal WSi₂(112)", "rev-vdW-DF2": -1.26, "r²SCAN+rVV10": -1.3, "optB88-vdW": -1.2, "RPBE": -0.73}, {"member": "δ-Ni₂Si(100)", "note": "It is 0.16 eV higher in rev-vdW-DF2 in the lowest pose found with no bond past the usual limit.", "rev-vdW-DF2": -2.13, "r²SCAN+rVV10": -2.23, "optB88-vdW": -1.97, "RPBE": -1.35}], "agreement": {"margin": 0.05, "all methods but RPBE": {"on_each_member's_sign": {"agree": 30, "disagree": 0}, "on_each_pair's_order": {"agree": 358, "disagree": 14, "too_close_to_tell": 63}}, "all methods": {"on_each_member's_sign": {"agree": 30, "disagree": 0}, "on_each_pair's_order": {"agree": 338, "disagree": 29, "too_close_to_tell": 68}}, "r²SCAN+rVV10 against rev-vdW-DF2": {"on_each_member's_sign": {"agree": 30, "disagree": 0}, "on_each_pair's_order": {"agree": 371, "disagree": 10, "too_close_to_tell": 54}, "mean_difference": -0.0333, "mean_absolute_difference_as_percent_of_the_mean_size": 4.5, "mean_absolute_difference_in_changes_between_members_as_percent_of_their_mean_size": 25.7}, "optB88-vdW against rev-vdW-DF2": {"on_each_member's_sign": {"agree": 30, "disagree": 0}, "on_each_pair's_order": {"agree": 389, "disagree": 0, "too_close_to_tell": 46}, "mean_difference": 0.093, "mean_absolute_difference_as_percent_of_the_mean_size": 5.4, "mean_absolute_difference_in_changes_between_members_as_percent_of_their_mean_size": 11.4}, "RPBE against rev-vdW-DF2": {"on_each_member's_sign": {"agree": 30, "disagree": 0}, "on_each_pair's_order": {"agree": 355, "disagree": 21, "too_close_to_tell": 59}, "mean_difference": 0.565, "mean_absolute_difference_as_percent_of_the_mean_size": 32.5, "mean_absolute_difference_in_changes_between_members_as_percent_of_their_mean_size": 32.3}}}]}